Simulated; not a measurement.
{"formula": "C5H11MnNO6", "space_group": "Cc", "property": "surface energy and band edges", "of": {"face": "(1 1 0)", "terminations": ["H, with H2O at 0.55 Å, H at 0.71 Å, C (out of CO) at 0.92 Å, CH at 1.16 Å, C2H2O at 1.42 Å and HNO at 1.94 Å beneath it as cut", "H, with O (out of CO) at 0.75 Å, C at 0.90 Å and O at 2.02 Å beneath it as cut"]}, "method": {"name": "r²SCAN+U+rVV10 (U = 1.7 eV on Mn) on a slab", "program": "dft"}, "notes": ["The cut isn't flat, but goes round some atoms.", "The cut breaks 4.7 Mn–O (2.18 Å) bonds per nm², for the two new faces together.", "The slab's two sides differ, so its energy and stress are their means, and any pair of numbers is in the order of the terminations.", "With a U, the d or f electrons at a face may have several states, and no other was sought.", "The slab is bare and stoichiometric. A learned potential (PET-OMat) chose its cut.", "The remaining notes are on the crystal's structure and ground state.", "In our tests on oxides of divalent Mn or Ni, the gap in r²SCAN with a U was mostly too narrow, by up to 1.8 eV.", "r²SCAN+U+rVV10 can choose the wrong magnetic order, or give one to a crystal that really has none."], "caution": "Some of these results are doubtful; see the notes after them.", "structure": {"cell": {"a": 14.338, "b": 8.313, "c": 8.728, "beta": 121.8}, "sites": [["N", "4a", 0.0039, 0.1976, 0.0073], ["H", "4a", 0.0116, 0.3926, 0.8612], ["H", "4a", 0.0631, 0.2072, 0.8339], ["H", "4a", 0.0535, 0.336, 0.5186], ["H", "4a", 0.114, 0.3622, 0.199], ["H", "4a", 0.1129, 0.1676, 0.2863], ["H", "4a", 0.1766, 0.1968, 0.1595], ["H", "4a", 0.2701, 0.0425, 1.0295], ["H", "4a", 0.2964, 0.4369, 0.4468], ["H", "4a", 0.4179, 0.2626, 0.2275], ["H", "4a", 0.4418, 0.2531, 0.5212], ["H", "4a", 0.4914, 0.4265, 0.49], ["Mn", "4a", 0.3025, 0.2514, 0.7679], ["C", "4a", 0.0544, 0.2031, 0.5201], ["C", "4a", 0.1094, 0.2331, 0.1755], ["C", "4a", 0.2655, 0.4752, 0.005], ["C", "4a", 0.3298, 0.0281, 0.514], ["C", "4a", 0.4984, 0.2368, 0.3451], ["O", "4a", 0.1448, 0.1317, 0.6037], ["O", "4a", 0.2515, 0.3331, 0.948], ["O", "4a", 0.2467, 0.4752, 0.622], ["O", "4a", 0.3572, 0.1644, 0.5899], ["O", "4a", 0.3663, 0.03, 0.9237], ["O", "4a", 0.4629, 0.3682, 0.9358]], "relaxed_in": "r²SCAN+U+rVV10 (U = 1.7 eV on Mn)", "starting_structure": "a measured one from the Crystallography Open Database", "slab": {"atoms": 144, "thickness_A": 20.6, "surface_cell": {"a": 8.29, "b": 8.73, "gamma": 62.9}}}, "values": {"mean_surface_energy_J_per_m2": null, "ionisation_energy_eV": null, "electron_affinity_eV": null}, "ground_state": {"method": "r²SCAN+U+rVV10", "program": "dft", "energy_above_hull_meV_per_atom": 120, "magnetic_order": "antiferromagnetic"}, "notes_on_the_results": {"notes": ["As cut, the slab has an electric field inside, from a polar cut or from charge that passes between its sides, and it wasn't relaxed. Another termination of this face needn't have one. Such a field tilts a slab's levels, and makes its energy depend on its thickness. So its figures are unreliable, and none is given as a value.", "The remaining notes are on the crystal's structure and ground state.", "In rougher runs, whose k-points may differ, another magnetic order lies only 2.3 meV per Mn above the one that is given, and has a gap in r²SCAN+U+rVV10 that is about 0.4 eV narrower."], "on_the_method": {"known_error": "None applies, since it gives no value."}}, "run_times": {"this_property": ["The learned potential PET-OMat, first guess at the structure, which DFT may not use (48 atoms): 16 s on 4 vCPUs (AMD EPYC).", "The learned potential PET-OMat, screening and relaxations of candidate slabs, 8 runs: from 12 s (at most 96 atoms) to 18 min (at most 200 atoms, 7 faces) on 16 vCPUs, summing to 65 min.", "r²SCAN+U+rVV10 single point, 20 runs (spin-polarised): from 15 s (48 atoms, 36 k-points) to 28 min (144 atoms, 49 k-points, cell with vacuum) on 16 vCPUs (AMD EPYC), summing to 76 min.", "r²SCAN+U+rVV10 single point with band energies (48 atoms, 16 k-points, bands at 1 k-point, spin-polarised): 14 s on 16 vCPUs (AMD EPYC).", "HSE06 single point with band energies (48 atoms, 16 k-points, bands at 3 k-points, spin-polarised): 75 s on 16 vCPUs (AMD EPYC).", "Together these used 38 vCPU-hours.", "These runs were for 9 cuts of its faces together."]}}